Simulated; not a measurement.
{"subject": "A step of wet etching: the Si–N bond of Si(NH₂)F₂–NHSiH₃, attacked in water by HF with H₃PO₄, with 3 further water molecules", "context": "The cluster is a free molecule that stands for one site of silicon nitride, with no lattice to hold it. The etchant is met in hot phosphoric acid with a fluoride. Clusters and etchants are crossed systematically, so this needn't be a workable etch, and one step's rate isn't a film's etch rate.", "cluster_smiles": "N[Si:1](F)(F)[NH:2][SiH3]", "etchant_smiles": "[FH:3].OP(O)(O)=O", "numbered_atoms": "1 is the centre, 2 leaves it, and 3 or an atom like it attacks. Protons on N, O, S and halogens are free to move, so the names are of the starting forms.", "total_charge": 0, "method": {"search": "A learned potential (OrbMol-v2), with a correction for the solvent that we fitted to DFT, searched at random for the complexes, intermediates and saddles, with protons passing directly or by way of the other molecules. It kept only paths on which the named etchant breaks the named bond, though a water may bind the centre too, and which leave the cluster's other bonds whole. So an attack by another of the molecules, on another bond or on a capping group may be faster. Most of that search ran on a quicker network that we taught to copy the potential, which then refined the lowest. All structures are closed shells, so no path by way of radicals, or of the solid's own electrons and holes, was searched.", "structures_and_vibrations": "B3LYP-D4 in PySCF, in a C-PCM continuum of water with SMD's radii (but at least 2 Å for metals), then converged the lowest candidates, followed each saddle downhill to both its ends by relaxations in short steps, and gave the vibrations, by differences of its forces. Its basis is def2-SVP on H to F, and def2-TZVP on heavier atoms without the main groups' f functions, with diffuse functions on N, chalcogens and halogens. Every structure, vibration and energy here is from DFT or beyond. ", "energies": "Final energies are single points by PySCF, in the def2-TZVPD basis with density fitting, in SMD's continuum of water at 25 °C, with SMD18's radii for Br and I and at least 2 Å for each metal. Elements past Kr have def2's scalar-relativistic core potentials, and there is no other relativity, no spin–orbit coupling and no counterpoise correction. The second continuum is C-PCM, with 1.2 times the van der Waals radii (1.32 Å for H, and at least 2.4 Å for metals) and no surface tensions. The values in a vacuum are on the same structures. There most ions with two or more negative charges don't bind their last electrons, which only the basis holds in. CCSD(T) is a composite estimate of its basis limit in a vacuum, with ωB97M-V's solvation energy added: Hartree–Fock in quadruple zeta, MP2's correlation extrapolated from triple and quadruple zeta (both by PySCF), and Psi4's DLPNO-CCSD(T) less its local MP2 in triple zeta, with its normal cut-offs, but for a tight one on pairs and looser ones on triples. The bases are jun-cc-pV(n+d)Z for H, B to F and Al to Cl, cc-pwCVnZ for the d block, and aug-cc-pwCVnZ less its highest diffuse shell for the heavier p block, with core potentials from Cu on. The d block's outer cores and the heavier p block's d shells are correlated, and other cores are frozen. On 14 small reactions of ours, the local approximation was 0.014 eV (0.6% of their mean size) from canonical CCSD(T) on average, and at most 0.04 eV (3%), and bound every complex a little too weakly.", "charges_and_bond_orders": "Charges, Wiberg's bond orders (both in intrinsic atomic orbitals) and frontier levels are ωB97M-V's in SMD. Atoms are numbered by their lines in that point's own structure, and angles are in degrees.", "free_energies": "A free energy adds to each method's energy the zero-point and thermal terms of a rigid rotor and harmonic oscillator, with Grimme's free-rotor entropy for soft modes, at 1 mol/L. Each state is the lowest arrangement that was found for it, with no symmetry number or entropy of conformers, so values are for one bond. Changes of conformer and of hydrogen bonds, the moves of protons away from an intermediate's centre or within the reactants' and products' complexes, and a metal's uptake of water are all taken to be fast.", "barriers_and_rates": "The barrier is the largest rise in free energy along the path, from the separate reactants, their complex, or any intermediate that is reached before that rise's top. B3LYP-D4, with estimated thermal terms, judges which minima off the path are so reached. But where such a minimum seemed deep enough to raise the barrier, and its way in lay within about 30 kJ/mol of that top, ωB97M-V at 25 °C settles it for all methods. Every method's barrier is along the path that is lowest by ωB97M-V, which needn't be its own lowest. Rates are Eyring's, with no tunnelling or recrossing. The continuum is that of pure water at 25 °C at every temperature, which is a rough stand-in for a hot or concentrated bath, and its own entropy is counted in the energy. Bringing molecules together costs a gas's entropy here, so a barrier from the separate reactants probably grows too fast with temperature, by roughly 15 kJ/mol in 100 K, and these rates give no reliable activation energy."}, "known_errors": "These calculations missed their check against measurements, in every method. On 31 measured rates of molecules in water, ωB97M-V's barriers are 13 kJ/mol (17%) off on average, which is over a hundredfold in rate. It orders 49 of 53 clearly different pairs of molecules' rates rightly, but its differences are about as far off as the measured ones are large. Against 19 etch rates of Si, Ge and their compounds, each taken as one site's barrier, it's 27 kJ/mol (30%) off, and orders only 16 of 21 clear pairs rightly, so it doesn't predict selectivities. Its 22 activation energies are 30 kJ/mol (51%) too low on average. No molecule tested an oxidation, fluoride's attack on Si, or any bond of Si or Ge but Si–O, and nothing tested HfO₂, ZrO₂, a low-k film or any III–V compound but AlN. For Si–N bonds, ωB97M-V's barriers are 38 kJ/mol (40%) too low on average against six etch rates of silicon nitride, and they wrongly make it faster than silica in dilute HF. In our own tests, three new searches in place of the one, with an earlier and less thorough way of following them up, moved 102 barriers by 4 kJ/mol (6%) on average, 13 of them by over 10, and by at most 26. Converging and vibrating the structures again in a triple-zeta basis on every atom moved 21 smaller cases' barriers by 1.2 kJ/mol (1.4%) on average, and by at most 4. The forces leave out the grid's response. Adding it, on a finer grid, moved 34 structures' free energies by 0.3 kJ/mol on average (0.4% of a typical barrier), and by at most 3.", "separate_reactants": {"about": "The zero of every level is the cluster alone at 1 mol/L, and the etchant together with its waters at 1 mol/L, each in the continuum. That leaves out the coming together of HF and H₃PO₄ from a dilute bath, whose free energy is +3 kJ/mol by ωB97M-V at 1 mol/L, from three waters round each.", "cluster": {"centre": "Si2", "centre's_charge": 1.97, "centre's_neighbours": [{"atoms": "Si2–N5", "group": "NH(Si), which leaves", "length_ang": 1.686, "bond_order": 0.83, "charge": -1.21, "hydrogen_bonds_accepted": 0}, {"atoms": "Si2–N1", "group": "NH₂", "length_ang": 1.676, "bond_order": 0.87, "charge": -1.06, "hydrogen_bonds_accepted": 0, "angle_from_the_leaving_atom": 112}, {"atoms": "Si2–F3", "group": "F", "length_ang": 1.616, "bond_order": 0.62, "charge": -0.59, "hydrogen_bonds_accepted": 0, "angle_from_the_leaving_atom": 107}, {"atoms": "Si2–F4", "group": "F", "length_ang": 1.615, "bond_order": 0.62, "charge": -0.59, "hydrogen_bonds_accepted": 0, "angle_from_the_leaving_atom": 114}], "highest_filled_eV": -10.246, "lowest_empty_eV": 0.798}, "etchant_with_its_waters": {"molecules": "H₃PO₄ + HF + 3 H₂O", "highest_filled_eV": -11.449}}, "mechanism": "associative: the centre takes a new group, and the bond breaks afterwards", "lowest_path_found": [{"point": "the reactants' complex", "molecules": "Si₂H₇N₂F₂⁺ + H₂PO₄⁻ + HF + 3 H₂O", "free_energy_at_25_C_kJ_per_mol": {"ωB97M-V": 35.6, "PBE0-D3(BJ)": 25.0, "r²SCAN-D4": 25.3, "LC-ωPBE-D3(BJ)": 32.3, "ωB97M-V in C-PCM": 39.1}, "energy_without_thermal_terms_by_ωB97M-V_kJ_per_mol": -30.1, "centre": "Si2", "centre's_charge": 2.01, "centre's_neighbours": [{"atoms": "Si2–N5", "group": "NH(Si), which leaves", "length_ang": 1.658, "bond_order": 0.91, "charge": -1.22, "hydrogen_bonds_accepted": 0}, {"atoms": "Si2–N1", "group": "NH₃", "length_ang": 1.778, "bond_order": 0.63, "charge": -0.84, "hydrogen_bonds_accepted": 0, "angle_from_the_leaving_atom": 110}, {"atoms": "Si2–F3", "group": "F", "length_ang": 1.597, "bond_order": 0.65, "charge": -0.57, "hydrogen_bonds_accepted": 0, "angle_from_the_leaving_atom": 117}, {"atoms": "Si2–F4", "group": "F", "length_ang": 1.592, "bond_order": 0.67, "charge": -0.56, "hydrogen_bonds_accepted": 0, "angle_from_the_leaving_atom": 113}]}, {"point": "held point 1", "what": "No lower saddle was found for this part, in which Si2–O10 forms and H22 moves from O11 to F7. In its place this is the structure relaxed with Si2–O10 held apart, from which DFT falls to the bonded side when it's let go.", "force_left_on_that_bond_eV_per_ang": 0.09, "free_energy_at_25_C_kJ_per_mol": {"ωB97M-V": 43.4, "PBE0-D3(BJ)": 38.7, "r²SCAN-D4": 33.5, "LC-ωPBE-D3(BJ)": 41.5, "ωB97M-V in C-PCM": 52.2}, "energy_without_thermal_terms_by_ωB97M-V_kJ_per_mol": -14.1, "centre": "Si2", "centre's_charge": 2.01, "centre's_neighbours": [{"atoms": "Si2–N5", "group": "NH(Si), which leaves", "length_ang": 1.663, "bond_order": 0.9, "charge": -1.2, "hydrogen_bonds_accepted": 0}, {"atoms": "Si2–N1", "group": "NH₃", "length_ang": 1.775, "bond_order": 0.63, "charge": -0.84, "hydrogen_bonds_accepted": 0, "angle_from_the_leaving_atom": 115}, {"atoms": "Si2–F3", "group": "F", "length_ang": 1.601, "bond_order": 0.64, "charge": -0.56, "hydrogen_bonds_accepted": 1, "angle_from_the_leaving_atom": 117}, {"atoms": "Si2–F4", "group": "F", "length_ang": 1.595, "bond_order": 0.66, "charge": -0.56, "hydrogen_bonds_accepted": 0, "angle_from_the_leaving_atom": 110}, {"atoms": "Si2–O10", "group": "O(P)", "length_ang": 3.367, "bond_order": 0, "charge": -1.03, "hydrogen_bonds_accepted": 1, "angle_from_the_leaving_atom": 74}], "other_imaginary_modes_counted_as_real_per_cm": ["12i"]}, {"point": "intermediate 1", "what": "an adduct", "molecules": "Si₂H₉PN₂O₄F₂ + HF + 3 H₂O", "free_energy_at_25_C_kJ_per_mol": {"ωB97M-V": -35.9, "PBE0-D3(BJ)": -38.1, "r²SCAN-D4": -45.9, "LC-ωPBE-D3(BJ)": -41.3, "ωB97M-V in C-PCM": -29.7}, "energy_without_thermal_terms_by_ωB97M-V_kJ_per_mol": -111.1, "centre": "Si2", "centre's_charge": 1.91, "centre's_neighbours": [{"atoms": "Si2–N5", "group": "NH(Si), which leaves", "length_ang": 1.706, "bond_order": 0.81, "charge": -1.19, "hydrogen_bonds_accepted": 0}, {"atoms": "Si2–N1", "group": "NH₃", "length_ang": 1.94, "bond_order": 0.46, "charge": -0.78, "hydrogen_bonds_accepted": 0, "angle_from_the_leaving_atom": 92}, {"atoms": "Si2–F3", "group": "F", "length_ang": 1.71, "bond_order": 0.49, "charge": -0.6, "hydrogen_bonds_accepted": 1, "angle_from_the_leaving_atom": 91}, {"atoms": "Si2–F4", "group": "F", "length_ang": 1.635, "bond_order": 0.6, "charge": -0.6, "hydrogen_bonds_accepted": 0, "angle_from_the_leaving_atom": 124}, {"atoms": "Si2–O10", "group": "O(P)", "length_ang": 1.685, "bond_order": 0.62, "charge": -0.97, "hydrogen_bonds_accepted": 0, "angle_from_the_leaving_atom": 124}]}, {"point": "saddle 1", "what": "Between the two ends of its descents, Si2–F7 forms, H23 moves from O15 to O8 and H31 moves from F7 to O15.", "unstable_mode_per_cm": "140i", "that_mode_mostly_changes": ["Si2–F7", "O15–H31"], "free_energy_at_25_C_kJ_per_mol": {"ωB97M-V": 2.7, "PBE0-D3(BJ)": 6.3, "r²SCAN-D4": -5.8, "LC-ωPBE-D3(BJ)": 0.2, "ωB97M-V in C-PCM": 9.6}, "energy_without_thermal_terms_by_ωB97M-V_kJ_per_mol": -78.3, "centre": "Si2", "centre's_charge": 1.89, "centre's_neighbours": [{"atoms": "Si2–N5", "group": "NH(Si), which leaves", "length_ang": 1.762, "bond_order": 0.68, "charge": -1.18, "hydrogen_bonds_accepted": 1}, {"atoms": "Si2–N1", "group": "NH₃", "length_ang": 1.911, "bond_order": 0.49, "charge": -0.76, "hydrogen_bonds_accepted": 0, "angle_from_the_leaving_atom": 97}, {"atoms": "Si2–F3", "group": "F", "length_ang": 1.664, "bond_order": 0.56, "charge": -0.6, "hydrogen_bonds_accepted": 0, "angle_from_the_leaving_atom": 99}, {"atoms": "Si2–F4", "group": "F", "length_ang": 1.667, "bond_order": 0.55, "charge": -0.62, "hydrogen_bonds_accepted": 0, "angle_from_the_leaving_atom": 101}, {"atoms": "Si2–F7", "group": "FH", "length_ang": 2.32, "bond_order": 0.17, "charge": -0.55, "hydrogen_bonds_accepted": 0, "angle_from_the_leaving_atom": 176}, {"atoms": "Si2–O11", "group": "O(P)", "length_ang": 1.738, "bond_order": 0.55, "charge": -0.98, "hydrogen_bonds_accepted": 0, "angle_from_the_leaving_atom": 103}], "other_changing_bonds": [{"atoms": "F7–H31", "length_ang": 1.086, "bond_order": 0.46}, {"atoms": "O15–H31", "length_ang": 1.275, "bond_order": 0.36}]}, {"point": "intermediate 2", "what": "an adduct", "molecules": "Si₂H₁₀PN₂O₄F₃ + 3 H₂O", "free_energy_at_25_C_kJ_per_mol": {"ωB97M-V": -33.8, "PBE0-D3(BJ)": -28.0, "r²SCAN-D4": -42.3, "LC-ωPBE-D3(BJ)": -35.4, "ωB97M-V in C-PCM": -30.9}, "energy_without_thermal_terms_by_ωB97M-V_kJ_per_mol": -117.8, "centre": "Si2", "centre's_charge": 1.88, "centre's_neighbours": [{"atoms": "Si2–N5", "group": "NH(Si), which leaves", "length_ang": 1.823, "bond_order": 0.62, "charge": -1.16, "hydrogen_bonds_accepted": 1}, {"atoms": "Si2–N1", "group": "NH₃", "length_ang": 1.94, "bond_order": 0.45, "charge": -0.76, "hydrogen_bonds_accepted": 0, "angle_from_the_leaving_atom": 90}, {"atoms": "Si2–F3", "group": "F", "length_ang": 1.687, "bond_order": 0.52, "charge": -0.62, "hydrogen_bonds_accepted": 0, "angle_from_the_leaving_atom": 92}, {"atoms": "Si2–F4", "group": "F", "length_ang": 1.696, "bond_order": 0.51, "charge": -0.65, "hydrogen_bonds_accepted": 0, "angle_from_the_leaving_atom": 94}, {"atoms": "Si2–F7", "group": "F", "length_ang": 1.737, "bond_order": 0.48, "charge": -0.61, "hydrogen_bonds_accepted": 1, "angle_from_the_leaving_atom": 177}, {"atoms": "Si2–O11", "group": "O(P)", "length_ang": 1.839, "bond_order": 0.44, "charge": -0.96, "hydrogen_bonds_accepted": 0, "angle_from_the_leaving_atom": 93}]}, {"point": "saddle 2", "what": "Between the two ends of its descents, H18 moves from O12 to O13 and H25 moves from O13 to N5.", "unstable_mode_per_cm": "893i", "that_mode_mostly_changes": ["O13–H18", "O12–H18"], "free_energy_at_25_C_kJ_per_mol": {"ωB97M-V": -28.1, "PBE0-D3(BJ)": -28.0, "r²SCAN-D4": -43.7, "LC-ωPBE-D3(BJ)": -34.2, "ωB97M-V in C-PCM": -17.0}, "energy_without_thermal_terms_by_ωB97M-V_kJ_per_mol": -103.7, "centre": "Si2", "centre's_charge": 1.89, "centre's_neighbours": [{"atoms": "Si2–N5", "group": "NH(Si), which leaves", "length_ang": 1.848, "bond_order": 0.58, "charge": -1.12, "hydrogen_bonds_accepted": 1}, {"atoms": "Si2–N1", "group": "NH₃", "length_ang": 1.949, "bond_order": 0.45, "charge": -0.76, "hydrogen_bonds_accepted": 0, "angle_from_the_leaving_atom": 91}, {"atoms": "Si2–F3", "group": "F", "length_ang": 1.688, "bond_order": 0.52, "charge": -0.62, "hydrogen_bonds_accepted": 0, "angle_from_the_leaving_atom": 93}, {"atoms": "Si2–F4", "group": "F", "length_ang": 1.697, "bond_order": 0.51, "charge": -0.65, "hydrogen_bonds_accepted": 0, "angle_from_the_leaving_atom": 93}, {"atoms": "Si2–F7", "group": "F", "length_ang": 1.728, "bond_order": 0.48, "charge": -0.61, "hydrogen_bonds_accepted": 1, "angle_from_the_leaving_atom": 177}, {"atoms": "Si2–O11", "group": "O(P)", "length_ang": 1.796, "bond_order": 0.47, "charge": -0.97, "hydrogen_bonds_accepted": 0, "angle_from_the_leaving_atom": 91}], "other_changing_bonds": [{"atoms": "N5–H25", "length_ang": 1.54, "bond_order": 0.25}, {"atoms": "O12–H18", "length_ang": 1.188, "bond_order": 0.44}, {"atoms": "O13–H18", "length_ang": 1.243, "bond_order": 0.39}, {"atoms": "O13–H25", "length_ang": 1.078, "bond_order": 0.59}]}, {"point": "intermediate 3", "what": "an adduct", "molecules": "Si₂H₁₀PN₂O₄F₃ + 3 H₂O", "free_energy_at_25_C_kJ_per_mol": {"ωB97M-V": -103.7, "PBE0-D3(BJ)": -94.2, "r²SCAN-D4": -104.1, "LC-ωPBE-D3(BJ)": -105.8, "ωB97M-V in C-PCM": -92.7}, "energy_without_thermal_terms_by_ωB97M-V_kJ_per_mol": -193.1, "centre": "Si2", "centre's_charge": 1.91, "centre's_neighbours": [{"atoms": "Si2–N5", "group": "NH₂(Si), which leaves", "length_ang": 1.926, "bond_order": 0.48, "charge": -0.93, "hydrogen_bonds_accepted": 0}, {"atoms": "Si2–N1", "group": "NH₃", "length_ang": 1.918, "bond_order": 0.48, "charge": -0.76, "hydrogen_bonds_accepted": 0, "angle_from_the_leaving_atom": 179}, {"atoms": "Si2–F3", "group": "F", "length_ang": 1.706, "bond_order": 0.49, "charge": -0.61, "hydrogen_bonds_accepted": 1, "angle_from_the_leaving_atom": 90}, {"atoms": "Si2–F4", "group": "F", "length_ang": 1.688, "bond_order": 0.52, "charge": -0.64, "hydrogen_bonds_accepted": 0, "angle_from_the_leaving_atom": 89}, {"atoms": "Si2–F7", "group": "F", "length_ang": 1.686, "bond_order": 0.51, "charge": -0.62, "hydrogen_bonds_accepted": 0, "angle_from_the_leaving_atom": 91}, {"atoms": "Si2–O12", "group": "O(P)", "length_ang": 1.755, "bond_order": 0.52, "charge": -0.99, "hydrogen_bonds_accepted": 0, "angle_from_the_leaving_atom": 91}]}, {"point": "held point 2", "what": "No lower saddle was found for this part, in which Si2–O11 breaks. In its place this is the structure relaxed with Si2–O11 held apart, from which DFT falls to the bonded side when it's let go.", "force_left_on_that_bond_eV_per_ang": 0.03, "free_energy_at_25_C_kJ_per_mol": {"ωB97M-V": -24.4, "PBE0-D3(BJ)": -20.8, "r²SCAN-D4": -31.5, "LC-ωPBE-D3(BJ)": -22.5, "ωB97M-V in C-PCM": -13.8}, "energy_without_thermal_terms_by_ωB97M-V_kJ_per_mol": -109.7, "note": "By ωB97M-V, with the thermal terms, it lies under a neighbouring minimum, and so is no barrier from that side.", "centre": "Si2", "centre's_charge": 2.0, "centre's_neighbours": [{"atoms": "Si2–N5", "group": "NH₂(Si), which leaves", "length_ang": 1.897, "bond_order": 0.52, "charge": -0.94, "hydrogen_bonds_accepted": 0}, {"atoms": "Si2–N1", "group": "NH₃", "length_ang": 1.876, "bond_order": 0.54, "charge": -0.78, "hydrogen_bonds_accepted": 0, "angle_from_the_leaving_atom": 172}, {"atoms": "Si2–F3", "group": "F", "length_ang": 1.629, "bond_order": 0.59, "charge": -0.58, "hydrogen_bonds_accepted": 0, "angle_from_the_leaving_atom": 87}, {"atoms": "Si2–F4", "group": "F", "length_ang": 1.612, "bond_order": 0.62, "charge": -0.59, "hydrogen_bonds_accepted": 0, "angle_from_the_leaving_atom": 94}, {"atoms": "Si2–F7", "group": "F", "length_ang": 1.621, "bond_order": 0.61, "charge": -0.59, "hydrogen_bonds_accepted": 0, "angle_from_the_leaving_atom": 89}, {"atoms": "Si2–O11", "group": "O(P)", "length_ang": 3.369, "bond_order": 0, "charge": -1.07, "hydrogen_bonds_accepted": 1, "angle_from_the_leaving_atom": 90}]}, {"point": "intermediate 4", "what": "an adduct", "molecules": "Si₂H₈N₂F₃⁺ + H₂PO₄⁻ + 3 H₂O", "free_energy_at_25_C_kJ_per_mol": {"ωB97M-V": -18.9, "PBE0-D3(BJ)": -24.1, "r²SCAN-D4": -28.5, "LC-ωPBE-D3(BJ)": -24.2, "ωB97M-V in C-PCM": -11.1}, "energy_without_thermal_terms_by_ωB97M-V_kJ_per_mol": -99.8, "centre": "Si2", "centre's_charge": 2.01, "centre's_neighbours": [{"atoms": "Si2–N5", "group": "NH₂(Si), which leaves", "length_ang": 1.831, "bond_order": 0.59, "charge": -0.98, "hydrogen_bonds_accepted": 0}, {"atoms": "Si2–N1", "group": "NH₃", "length_ang": 1.834, "bond_order": 0.58, "charge": -0.81, "hydrogen_bonds_accepted": 0, "angle_from_the_leaving_atom": 126}, {"atoms": "Si2–F3", "group": "F", "length_ang": 1.666, "bond_order": 0.54, "charge": -0.63, "hydrogen_bonds_accepted": 0, "angle_from_the_leaving_atom": 89}, {"atoms": "Si2–F4", "group": "F", "length_ang": 1.614, "bond_order": 0.65, "charge": -0.57, "hydrogen_bonds_accepted": 0, "angle_from_the_leaving_atom": 117}, {"atoms": "Si2–F7", "group": "F", "length_ang": 1.675, "bond_order": 0.52, "charge": -0.62, "hydrogen_bonds_accepted": 0, "angle_from_the_leaving_atom": 88}]}, {"point": "saddle 3", "what": "Between the two ends of its descents, Si2–O13 forms.", "unstable_mode_per_cm": "59i", "that_mode_mostly_changes": ["Si2–O13"], "free_energy_at_25_C_kJ_per_mol": {"ωB97M-V": -17.2, "PBE0-D3(BJ)": -11.9, "r²SCAN-D4": -22.8, "LC-ωPBE-D3(BJ)": -16.8, "ωB97M-V in C-PCM": -4.3}, "energy_without_thermal_terms_by_ωB97M-V_kJ_per_mol": -100.4, "centre": "Si2", "centre's_charge": 2.0, "centre's_neighbours": [{"atoms": "Si2–N5", "group": "NH₂(Si), which leaves", "length_ang": 1.878, "bond_order": 0.54, "charge": -0.95, "hydrogen_bonds_accepted": 0}, {"atoms": "Si2–N1", "group": "NH₃", "length_ang": 1.889, "bond_order": 0.51, "charge": -0.76, "hydrogen_bonds_accepted": 0, "angle_from_the_leaving_atom": 173}, {"atoms": "Si2–F3", "group": "F", "length_ang": 1.628, "bond_order": 0.59, "charge": -0.58, "hydrogen_bonds_accepted": 0, "angle_from_the_leaving_atom": 89}, {"atoms": "Si2–F4", "group": "F", "length_ang": 1.616, "bond_order": 0.61, "charge": -0.59, "hydrogen_bonds_accepted": 0, "angle_from_the_leaving_atom": 94}, {"atoms": "Si2–F7", "group": "F", "length_ang": 1.624, "bond_order": 0.6, "charge": -0.59, "hydrogen_bonds_accepted": 0, "angle_from_the_leaving_atom": 89}, {"atoms": "Si2–O13", "group": "OH₂", "length_ang": 2.976, "bond_order": 0.05, "charge": -0.74, "hydrogen_bonds_accepted": 1, "angle_from_the_leaving_atom": 100}]}, {"point": "intermediate 5", "what": "an adduct", "molecules": "Si₂H₁₀N₂OF₃⁺ + H₂PO₄⁻ + 2 H₂O", "free_energy_at_25_C_kJ_per_mol": {"ωB97M-V": -82.7, "PBE0-D3(BJ)": -76.3, "r²SCAN-D4": -88.3, "LC-ωPBE-D3(BJ)": -86.0, "ωB97M-V in C-PCM": -65.3}, "energy_without_thermal_terms_by_ωB97M-V_kJ_per_mol": -172.5, "centre": "Si2", "centre's_charge": 1.93, "centre's_neighbours": [{"atoms": "Si2–N5", "group": "NH₂(Si), which leaves", "length_ang": 1.927, "bond_order": 0.48, "charge": -0.93, "hydrogen_bonds_accepted": 0}, {"atoms": "Si2–N1", "group": "NH₃", "length_ang": 1.915, "bond_order": 0.48, "charge": -0.76, "hydrogen_bonds_accepted": 0, "angle_from_the_leaving_atom": 178}, {"atoms": "Si2–F3", "group": "F", "length_ang": 1.679, "bond_order": 0.51, "charge": -0.62, "hydrogen_bonds_accepted": 0, "angle_from_the_leaving_atom": 91}, {"atoms": "Si2–F4", "group": "F", "length_ang": 1.675, "bond_order": 0.53, "charge": -0.63, "hydrogen_bonds_accepted": 0, "angle_from_the_leaving_atom": 90}, {"atoms": "Si2–F7", "group": "F", "length_ang": 1.695, "bond_order": 0.5, "charge": -0.61, "hydrogen_bonds_accepted": 1, "angle_from_the_leaving_atom": 89}, {"atoms": "Si2–O13", "group": "OH₂", "length_ang": 1.804, "bond_order": 0.47, "charge": -0.74, "hydrogen_bonds_accepted": 0, "angle_from_the_leaving_atom": 91}]}, {"point": "saddle 4", "what": "Between the two ends of its descents, Si2–N5 breaks and H25 moves from O13 to O8.", "unstable_mode_per_cm": "66i", "that_mode_mostly_changes": ["Si2–N5"], "free_energy_at_25_C_kJ_per_mol": {"ωB97M-V": -42.0, "PBE0-D3(BJ)": -32.1, "r²SCAN-D4": -43.7, "LC-ωPBE-D3(BJ)": -38.2, "ωB97M-V in C-PCM": -29.1}, "energy_without_thermal_terms_by_ωB97M-V_kJ_per_mol": -113.7, "centre": "Si2", "centre's_charge": 2.0, "centre's_neighbours": [{"atoms": "Si2–N5", "group": "NH₂(Si), which leaves", "length_ang": 3.113, "bond_order": 0.05, "charge": -1.02, "hydrogen_bonds_accepted": 0}, {"atoms": "Si2–N1", "group": "NH₃", "length_ang": 1.915, "bond_order": 0.47, "charge": -0.78, "hydrogen_bonds_accepted": 0, "angle_from_the_leaving_atom": 80}, {"atoms": "Si2–F3", "group": "F", "length_ang": 1.631, "bond_order": 0.59, "charge": -0.6, "hydrogen_bonds_accepted": 0, "angle_from_the_leaving_atom": 171}, {"atoms": "Si2–F4", "group": "F", "length_ang": 1.642, "bond_order": 0.58, "charge": -0.6, "hydrogen_bonds_accepted": 0, "angle_from_the_leaving_atom": 71}, {"atoms": "Si2–F7", "group": "F", "length_ang": 1.67, "bond_order": 0.56, "charge": -0.62, "hydrogen_bonds_accepted": 0, "angle_from_the_leaving_atom": 93}, {"atoms": "Si2–O13", "group": "OH", "length_ang": 1.67, "bond_order": 0.68, "charge": -0.86, "hydrogen_bonds_accepted": 1, "angle_from_the_leaving_atom": 72}], "other_changing_bonds": [{"atoms": "O8–H25", "length_ang": 1.028, "bond_order": 0.65}, {"atoms": "O13–H25", "length_ang": 1.514, "bond_order": 0.18}]}, {"point": "the products' complex", "molecules": "SiH₄NOF₃ + H₂PO₄⁻ + SiH₆N⁺ + 2 H₂O", "free_energy_at_25_C_kJ_per_mol": {"ωB97M-V": -85.4, "PBE0-D3(BJ)": -85.2, "r²SCAN-D4": -93.3, "LC-ωPBE-D3(BJ)": -86.7, "ωB97M-V in C-PCM": -79.5}, "energy_without_thermal_terms_by_ωB97M-V_kJ_per_mol": -170.0, "centre": "Si2", "centre's_charge": 2.01, "centre's_neighbours": [{"atoms": "Si2–N5", "group": "NH₃(Si), which leaves", "length_ang": 3.965, "bond_order": 0, "charge": -0.79, "hydrogen_bonds_accepted": 0}, {"atoms": "Si2–N1", "group": "NH₃", "length_ang": 1.942, "bond_order": 0.46, "charge": -0.78, "hydrogen_bonds_accepted": 0}, {"atoms": "Si2–F3", "group": "F", "length_ang": 1.635, "bond_order": 0.59, "charge": -0.6, "hydrogen_bonds_accepted": 0}, {"atoms": "Si2–F4", "group": "F", "length_ang": 1.672, "bond_order": 0.55, "charge": -0.63, "hydrogen_bonds_accepted": 0}, {"atoms": "Si2–F7", "group": "F", "length_ang": 1.637, "bond_order": 0.59, "charge": -0.6, "hydrogen_bonds_accepted": 0}, {"atoms": "Si2–O14", "group": "OH", "length_ang": 1.64, "bond_order": 0.75, "charge": -0.92, "hydrogen_bonds_accepted": 1}]}], "another_path": {"mechanism": "associative: the centre takes a new group, and the bond breaks afterwards", "points": ["the reactants' complex", {"point": "saddle 5", "what": "Between the two ends of its descents, Si2–F7 forms.", "unstable_mode_per_cm": "50i", "that_mode_mostly_changes": ["Si2–F7"], "free_energy_at_25_C_kJ_per_mol": {"ωB97M-V": 45.6, "PBE0-D3(BJ)": 39.6, "r²SCAN-D4": 32.6, "LC-ωPBE-D3(BJ)": 43.6, "ωB97M-V in C-PCM": 56.9}, "energy_without_thermal_terms_by_ωB97M-V_kJ_per_mol": -27.3, "centre": "Si2", "centre's_charge": 2.0, "centre's_neighbours": [{"atoms": "Si2–N5", "group": "NH(Si), which leaves", "length_ang": 1.662, "bond_order": 0.89, "charge": -1.2, "hydrogen_bonds_accepted": 0}, {"atoms": "Si2–N1", "group": "NH₃", "length_ang": 1.789, "bond_order": 0.61, "charge": -0.83, "hydrogen_bonds_accepted": 0, "angle_from_the_leaving_atom": 117}, {"atoms": "Si2–F3", "group": "F", "length_ang": 1.593, "bond_order": 0.66, "charge": -0.56, "hydrogen_bonds_accepted": 0, "angle_from_the_leaving_atom": 117}, {"atoms": "Si2–F4", "group": "F", "length_ang": 1.599, "bond_order": 0.65, "charge": -0.57, "hydrogen_bonds_accepted": 0, "angle_from_the_leaving_atom": 109}, {"atoms": "Si2–F7", "group": "F", "length_ang": 2.9, "bond_order": 0.05, "charge": -0.66, "hydrogen_bonds_accepted": 2, "angle_from_the_leaving_atom": 69}]}, {"point": "intermediate 6", "what": "an adduct", "molecules": "Si₂H₇N₂F₃ + H₃PO₄ + 3 H₂O", "free_energy_at_25_C_kJ_per_mol": {"ωB97M-V": -44.7, "PBE0-D3(BJ)": -44.5, "r²SCAN-D4": -51.4, "LC-ωPBE-D3(BJ)": -44.8, "ωB97M-V in C-PCM": -40.0}, "energy_without_thermal_terms_by_ωB97M-V_kJ_per_mol": -124.4, "centre": "Si2", "centre's_charge": 1.96, "centre's_neighbours": [{"atoms": "Si2–N5", "group": "NH(Si), which leaves", "length_ang": 1.728, "bond_order": 0.75, "charge": -1.18, "hydrogen_bonds_accepted": 1}, {"atoms": "Si2–N1", "group": "NH₃", "length_ang": 1.934, "bond_order": 0.47, "charge": -0.78, "hydrogen_bonds_accepted": 0, "angle_from_the_leaving_atom": 92}, {"atoms": "Si2–F3", "group": "F", "length_ang": 1.679, "bond_order": 0.53, "charge": -0.62, "hydrogen_bonds_accepted": 0, "angle_from_the_leaving_atom": 92}, {"atoms": "Si2–F4", "group": "F", "length_ang": 1.632, "bond_order": 0.6, "charge": -0.59, "hydrogen_bonds_accepted": 0, "angle_from_the_leaving_atom": 124}, {"atoms": "Si2–F7", "group": "F", "length_ang": 1.647, "bond_order": 0.57, "charge": -0.58, "hydrogen_bonds_accepted": 1, "angle_from_the_leaving_atom": 121}]}, {"point": "saddle 6", "what": "Between the two ends of its descents, H24 moves from O12 to N5.", "unstable_mode_per_cm": "945i", "that_mode_mostly_changes": ["N5–H24", "O12–H24"], "free_energy_at_25_C_kJ_per_mol": {"ωB97M-V": -20.8, "PBE0-D3(BJ)": -28.9, "r²SCAN-D4": -35.3, "LC-ωPBE-D3(BJ)": -27.4, "ωB97M-V in C-PCM": -15.7}, "energy_without_thermal_terms_by_ωB97M-V_kJ_per_mol": -89.7, "note": "By ωB97M-V, with the thermal terms, it lies under a neighbouring minimum, and so is no barrier from that side.", "centre": "Si2", "centre's_charge": 1.99, "centre's_neighbours": [{"atoms": "Si2–N5", "group": "NH(Si), which leaves", "length_ang": 1.785, "bond_order": 0.65, "charge": -1.07, "hydrogen_bonds_accepted": 1}, {"atoms": "Si2–N1", "group": "NH₃", "length_ang": 1.844, "bond_order": 0.56, "charge": -0.8, "hydrogen_bonds_accepted": 0, "angle_from_the_leaving_atom": 123}, {"atoms": "Si2–F3", "group": "F", "length_ang": 1.676, "bond_order": 0.53, "charge": -0.64, "hydrogen_bonds_accepted": 0, "angle_from_the_leaving_atom": 91}, {"atoms": "Si2–F4", "group": "F", "length_ang": 1.621, "bond_order": 0.64, "charge": -0.58, "hydrogen_bonds_accepted": 0, "angle_from_the_leaving_atom": 121}, {"atoms": "Si2–F7", "group": "F", "length_ang": 1.685, "bond_order": 0.51, "charge": -0.63, "hydrogen_bonds_accepted": 0, "angle_from_the_leaving_atom": 90}], "other_changing_bonds": [{"atoms": "N5–H24", "length_ang": 1.282, "bond_order": 0.42}, {"atoms": "O12–H24", "length_ang": 1.226, "bond_order": 0.4}]}, "intermediate 4", "saddle 3", "intermediate 5", "saddle 4", "the products' complex"]}, "net_reaction": {"about": "That bond's reaction with the neutral reagent, between separate molecules in the continuum with no explicit water, each at 1 mol/L but for water, which is pure. Against eight measured equilibria, ωB97M-V's net reactions are 28 kJ/mol (109%) too favourable for the four in which HF replaces a borate's OH, and 6 (47%) off on average for the rest. Against the NBS tables (Wagman et al., J. Phys. Chem. Ref. Data 11, Suppl. 2, 1982), ωB97M-V in SMD hydrates a lone HF 14 kJ/mol (43%) too weakly, and a water 4 kJ/mol (16%) too strongly, which by itself makes the side with HF too high.", "smiles": "F + N[Si](F)(F)N[SiH3] >> N[SiH3] + N[Si](F)(F)F", "free_energy_at_25_C_kJ_per_mol": {"ωB97M-V": -58.0, "PBE0-D3(BJ)": -54.3, "r²SCAN-D4": -63.6, "LC-ωPBE-D3(BJ)": -52.3, "CCSD(T)": -59.2, "ωB97M-V in C-PCM": -59.7}, "energy_without_thermal_terms_by_ωB97M-V_kJ_per_mol": -50.5}, "other_saddles_or_held_points": {"about": "These are the structures' own B3LYP-D4 energies, with no thermal terms, above the reactants' complex. None is on the paths above.", "list": [{"between": ["intermediate 5", "an adduct"], "is_a_saddle": true, "energy_kJ_per_mol": -113.5, "changing_bonds_ang": ["O–H 1.21", "O–H 1.20"]}, {"between": ["intermediate 3", "an adduct"], "is_a_saddle": true, "energy_kJ_per_mol": -43.1, "changing_bonds_ang": ["Si–F 2.89", "F–H 1.04", "O–H 1.36"]}, {"between": ["an adduct", "an adduct"], "is_a_saddle": true, "energy_kJ_per_mol": -41.2, "changing_bonds_ang": ["Si–O 2.94", "F–H 1.03", "O–H 1.36"]}, {"between": ["the products' complex", "an adduct"], "is_a_saddle": true, "energy_kJ_per_mol": -41.0, "changing_bonds_ang": ["Si–N 3.05"]}, {"between": ["intermediate 4", "an adduct"], "is_a_saddle": true, "energy_kJ_per_mol": -37.0, "changing_bonds_ang": ["Si–O 3.09"]}, {"between": ["an adduct", "an adduct"], "is_a_saddle": true, "energy_kJ_per_mol": -32.6, "changing_bonds_ang": ["Si–O 2.86"]}, {"between": ["an adduct", "an adduct"], "is_a_saddle": true, "energy_kJ_per_mol": -28.2, "changing_bonds_ang": ["Si–F 2.79", "F–H 1.05", "O–H 1.33"]}]}, "starts_in_the_search": 8503, "series": ["Si–NHSiH₃, with NH₂ or F on the centre, in which what changes is the number of F groups on the centre", "Si(NH₂)F₂–NHSiH₃ with each etchant"], "structures_ang": {"the separate cluster": ["N 0.248 1.161 1.427", "Si 1.192 0.328 0.321", "F 2.471 -0.463 0.915", "F 1.914 1.456 -0.581", "N 0.290 -0.795 -0.556", "Si -1.391 -0.720 -1.014", "H 0.493 2.091 1.761", "H -0.384 0.680 2.063", "H 0.787 -1.632 -0.867", "H -2.291 -1.127 0.095", "H -1.588 -1.644 -2.155", "H -1.741 0.665 -1.408"], "the reactants' complex": ["N -0.033 -0.250 2.031", "Si -1.613 -1.051 1.882", "F -2.593 -0.113 2.724", "F -1.548 -2.405 2.718", "N -1.994 -1.292 0.287", "Si -2.993 -2.490 -0.505", "F 1.006 -1.103 -1.851", "O 0.521 2.819 -1.863", "P -0.387 1.984 -0.888", "O -1.731 2.838 -1.021", "O 0.128 2.000 0.531", "O -0.645 0.585 -1.431", "O 2.989 2.041 -1.922", "O 2.859 1.294 0.682", "O 2.051 -1.427 0.634", "H 0.752 -0.816 1.608", "H -0.008 0.673 1.489", "H 1.731 -1.462 -0.295", "H -3.561 -3.358 0.551", "H -2.177 -3.295 -1.446", "H -4.079 -1.825 -1.262", "H 0.317 -0.360 -1.673", "H 1.491 2.508 -1.924", "H -2.461 2.511 -0.469", "H 0.227 -0.035 3.003", "H 3.070 1.699 -0.991", "H 3.107 1.266 -2.494", "H 1.936 1.627 0.717", "H 2.752 0.321 0.720", "H 2.458 -2.287 0.818", "H -1.575 -0.593 -0.359"], "held point 1": ["N 2.328 0.072 0.920", "Si 1.604 -1.522 0.626", "F 0.270 -1.491 1.510", "F 2.541 -2.563 1.388", "N 1.450 -1.952 -0.973", "Si 1.053 -1.121 -2.473", "F -0.223 2.535 2.220", "O -3.346 0.867 -0.611", "P -2.061 0.423 0.181", "O -0.812 0.458 -0.633", "O -2.057 1.273 1.459", "O -2.442 -1.079 0.589", "O 1.665 1.069 3.381", "O 1.103 2.261 -0.163", "O -3.452 -0.271 -2.974", "H 1.894 0.890 0.381", "H 3.338 0.090 0.719", "H -4.059 -1.029 -2.999", "H -0.366 -1.290 -2.858", "H 1.893 -1.767 -3.511", "H 1.416 0.303 -2.350", "H -1.151 1.878 1.806", "H -3.426 0.433 -1.520", "H 1.643 -2.948 -1.127", "H 2.192 0.369 1.935", "H 0.917 1.620 3.037", "H 1.257 0.432 3.987", "H 0.355 1.705 -0.497", "H 0.751 2.574 0.698", "H -1.701 -1.566 0.990", "H -2.573 -0.654 -3.136"], "intermediate 1": ["N 1.714 1.071 1.541", "Si 0.387 -0.344 1.556", "F -0.816 -1.556 1.644", "F 0.388 -0.222 3.186", "N 1.414 -1.387 0.678", "Si 1.057 -2.996 0.127", "F 2.175 1.489 -1.302", "O -3.159 0.600 0.339", "P -1.743 0.820 -0.287", "O -0.670 0.766 0.856", "O -1.822 2.319 -0.707", "O -1.418 -0.142 -1.380", "O 0.969 -0.183 -2.453", "O -3.518 -1.800 1.237", "O 0.403 3.516 -1.123", "H 1.983 1.320 0.577", "H 2.572 0.818 2.042", "H 1.629 0.715 -1.844", "H 0.835 -3.945 1.246", "H -0.127 -3.052 -0.764", "H 2.246 -3.448 -0.640", "H -2.577 -1.959 1.450", "H 0.036 -0.190 -2.071", "H -3.361 -0.350 0.649", "H 1.101 2.829 -1.229", "H 1.360 1.926 1.982", "H 0.407 4.021 -1.951", "H 2.324 -1.037 0.383", "H -3.738 -2.449 0.550", "H 0.880 0.056 -3.390", "H -0.931 2.791 -0.902"], "saddle 1": ["N -1.117 2.057 -0.030", "Si -0.345 0.739 1.119", "F 0.664 -0.117 2.129", "F -0.870 1.680 2.391", "N -1.653 -0.435 0.994", "Si -1.791 -1.789 2.086", "F 1.269 2.399 1.268", "O 3.027 -0.617 -0.053", "P 1.719 -0.641 -0.760", "O 1.915 -0.275 -2.277", "O 0.648 0.357 -0.256", "O 1.100 -2.090 -0.680", "O -1.402 -1.764 -1.466", "O -0.386 -0.219 -3.498", "O 3.481 1.573 1.295", "H -2.005 2.422 0.328", "H -1.286 1.696 -0.975", "H 0.158 -2.140 -1.025", "H -0.687 -2.746 1.848", "H -1.777 -1.407 3.523", "H -3.085 -2.459 1.800", "H -2.071 -2.461 -1.547", "H 3.411 0.717 0.769", "H -2.564 0.005 0.840", "H -1.605 -1.266 -0.623", "H -0.903 -0.739 -2.836", "H -0.486 2.859 -0.130", "H -0.788 0.663 -3.506", "H 1.047 -0.205 -2.804", "H 4.084 2.154 0.802", "H 2.298 2.048 1.273"], "intermediate 2": ["N -1.235 2.105 -0.025", "Si -0.292 0.939 1.206", "F 0.647 -0.061 2.187", "F -1.104 1.671 2.503", "N -1.562 -0.349 0.981", "Si -1.657 -1.699 2.074", "F 0.904 2.192 1.344", "O 3.011 -0.578 -0.076", "P 1.660 -0.575 -0.810", "O 1.945 -0.237 -2.307", "O 0.648 0.415 -0.285", "O 1.130 -2.044 -0.709", "O -1.344 -1.678 -1.411", "O -0.307 -0.320 -3.576", "O 3.462 1.423 1.353", "H -2.122 2.439 0.364", "H -1.450 1.639 -0.911", "H 0.166 -2.109 -1.018", "H -0.550 -2.654 1.834", "H -1.657 -1.347 3.519", "H -2.938 -2.406 1.797", "H -2.034 -2.356 -1.465", "H 3.246 0.269 0.509", "H -2.493 0.062 0.869", "H -1.513 -1.150 -0.560", "H -0.845 -0.766 -2.878", "H -0.682 2.936 -0.253", "H -0.708 0.555 -3.694", "H 1.096 -0.220 -2.883", "H 4.018 2.084 0.911", "H 2.560 1.821 1.407"], "saddle 2": ["N -0.748 1.807 -0.373", "Si -0.277 0.872 1.271", "F 0.223 0.102 2.687", "F -1.330 1.909 2.106", "N -1.606 -0.375 0.961", "Si -1.965 -1.548 2.211", "F 0.977 2.046 1.457", "O 3.212 -0.588 -0.503", "P 1.700 -0.563 -0.861", "O 1.549 0.455 -2.047", "O 0.901 -0.117 0.343", "O 1.248 -1.955 -1.309", "O -1.164 -1.823 -1.175", "O -0.656 -0.035 -3.341", "O 3.591 1.249 1.249", "H -1.458 2.522 -0.191", "H -1.122 1.195 -1.104", "H 0.063 -2.007 -1.253", "H -0.843 -2.505 2.341", "H -2.278 -0.968 3.541", "H -3.166 -2.307 1.768", "H -1.665 -2.652 -1.126", "H 3.459 0.137 0.187", "H -2.477 0.097 0.695", "H -1.362 -1.241 -0.289", "H -1.096 -0.643 -2.710", "H 0.058 2.289 -0.781", "H -1.267 0.711 -3.454", "H 0.698 0.334 -2.593", "H 4.123 1.996 0.932", "H 2.679 1.605 1.361"], "intermediate 3": ["N 0.222 2.991 -0.475", "Si -0.874 1.436 -0.230", "F -0.426 1.404 1.415", "F -2.190 2.417 0.165", "N -1.974 -0.120 0.050", "Si -2.985 -0.708 -1.331", "F -1.320 1.486 -1.856", "O 1.182 0.103 -3.062", "P 1.285 -0.364 -1.659", "O 2.799 -0.346 -1.213", "O 0.770 -1.857 -1.536", "O 0.526 0.436 -0.576", "O 0.983 -0.627 2.538", "O -0.216 -2.370 0.837", "O 3.361 -0.928 1.258", "H -0.265 3.856 -0.221", "H 1.076 2.952 0.090", "H -2.590 0.086 0.846", "H -2.088 -1.125 -2.421", "H -3.916 0.367 -1.719", "H -3.738 -1.873 -0.813", "H 0.519 3.095 -1.451", "H 4.019 -0.310 1.612", "H -1.388 -0.910 0.378", "H 0.437 -2.117 -0.622", "H 0.901 -0.629 3.503", "H -0.395 -3.267 1.154", "H 0.246 -1.889 1.567", "H 2.544 -0.781 1.798", "H 0.495 0.163 2.219", "H 2.998 -0.570 -0.243"], "held point 2": ["N -0.134 2.893 -1.566", "Si -1.378 1.510 -1.328", "F -1.066 1.585 0.268", "F -2.642 2.408 -1.770", "N -2.431 -0.025 -0.960", "Si -3.613 0.035 0.427", "F -0.737 0.733 -2.598", "O 2.244 2.112 -0.305", "P 2.208 0.672 0.116", "O 3.724 0.166 0.227", "O 1.420 -0.276 -0.752", "O 1.646 0.618 1.618", "O 1.040 -1.951 2.189", "O -0.489 -1.926 -0.093", "O 3.668 -2.281 1.317", "H 0.004 3.145 -2.550", "H -0.417 3.751 -1.077", "H -1.768 -0.812 -0.746", "H -4.188 1.391 0.473", "H -2.848 -0.290 1.643", "H -4.643 -0.984 0.139", "H 0.805 2.630 -1.168", "H 2.741 -2.294 1.651", "H -2.910 -0.312 -1.824", "H 0.277 -1.341 -0.380", "H 0.649 -2.247 3.025", "H 0.365 -2.109 1.485", "H -0.427 -2.726 -0.637", "H 3.716 -3.006 0.675", "H 1.404 -0.300 1.918", "H 3.781 -0.769 0.584"], "intermediate 4": ["N -0.180 3.199 -1.448", "Si -1.714 2.430 -0.801", "F -1.665 3.493 0.482", "F -3.116 3.009 -1.352", "N -1.792 1.036 0.384", "Si -2.677 -0.492 -0.091", "F -1.592 1.302 -2.033", "O 1.979 1.763 -0.710", "P 1.815 0.385 -0.138", "O 3.191 -0.016 0.546", "O 1.602 -0.618 -1.356", "O 0.681 0.208 0.861", "O 0.408 -2.278 1.839", "O 0.612 -3.003 -0.782", "O 3.148 -2.329 1.820", "H -0.153 3.213 -2.475", "H -0.037 4.160 -1.115", "H -2.126 1.379 1.294", "H -1.778 -1.279 -0.946", "H -3.922 -0.092 -0.773", "H -2.956 -1.177 1.187", "H 0.687 2.641 -1.151", "H 2.177 -2.463 1.932", "H -0.770 0.728 0.587", "H 1.223 -1.523 -1.127", "H -0.248 -2.393 2.542", "H 0.406 -2.902 0.178", "H -0.249 -3.097 -1.217", "H 3.444 -3.058 1.254", "H 0.410 -1.316 1.592", "H 3.194 -0.909 1.016"], "saddle 3": ["N 3.210 0.832 -0.241", "Si 1.709 0.750 0.904", "F 1.978 -0.847 1.064", "F 2.460 1.562 2.082", "N 0.108 0.546 1.863", "Si 0.053 -0.578 3.293", "F 0.950 1.784 -0.093", "O -2.023 -0.375 0.442", "P -2.106 -1.777 -0.122", "O -2.753 -1.561 -1.590", "O -2.855 -2.813 0.646", "O -0.640 -2.338 -0.393", "O 0.955 -0.638 -1.618", "O -2.305 1.818 -1.082", "O -0.586 1.055 -3.046", "H 2.986 0.377 -1.135", "H 3.493 1.795 -0.458", "H -0.206 1.483 2.149", "H -0.106 -1.941 2.761", "H -1.117 -0.165 4.093", "H 1.308 -0.413 4.049", "H -3.230 1.881 -1.364", "H 0.420 -0.014 -2.180", "H -2.945 -2.393 -2.054", "H 1.506 -1.141 -2.237", "H 4.035 0.356 0.143", "H -0.032 -1.691 -0.868", "H -0.666 0.213 1.216", "H -2.260 1.004 -0.514", "H -0.099 1.842 -3.335", "H -1.239 1.387 -2.376"], "intermediate 5": ["N 0.991 2.800 -1.537", "Si 0.844 1.583 -0.066", "F 2.267 0.822 -0.530", "F 1.664 2.687 0.891", "N 0.667 0.418 1.458", "Si 1.994 -0.764 1.814", "F -0.658 2.273 0.310", "O -4.377 -0.845 0.561", "P -3.022 -0.243 0.432", "O -3.029 1.165 1.205", "O -2.475 -0.039 -0.971", "O -1.915 -1.047 1.272", "O -0.037 0.415 -1.120", "O 0.911 -1.950 -1.816", "O -0.764 -3.081 0.106", "H 1.960 2.894 -1.860", "H 0.438 2.507 -2.349", "H 0.546 1.025 2.279", "H 1.590 -1.467 3.051", "H 3.235 0.000 2.035", "H 2.088 -1.708 0.690", "H 1.851 -2.118 -1.640", "H 0.404 -0.438 -1.400", "H -2.222 1.690 1.018", "H -1.081 0.249 -1.059", "H 0.672 3.741 -1.286", "H -1.524 -1.850 0.798", "H -0.230 -0.100 1.400", "H 0.775 -2.180 -2.750", "H -0.182 -2.747 -0.614", "H -1.382 -3.691 -0.325"], "saddle 4": ["N 0.538 -2.593 -0.573", "Si -0.333 -2.026 1.035", "F -1.453 -3.204 0.896", "F 0.933 -2.703 1.831", "N 2.066 -0.042 0.998", "Si 1.950 0.899 2.442", "F -0.910 -1.416 2.478", "O 0.235 0.594 -1.743", "P -0.145 2.107 -1.869", "O -1.660 2.024 -2.362", "O 0.757 2.853 -2.767", "O -0.171 2.745 -0.432", "O -0.819 -0.664 0.198", "O -1.866 1.620 1.261", "O -0.736 -1.770 -3.123", "H -0.012 -2.418 -1.433", "H 0.760 -3.594 -0.548", "H 1.875 0.424 0.111", "H 0.597 1.496 2.520", "H 2.173 -0.009 3.594", "H 2.932 2.016 2.554", "H -1.678 1.822 2.192", "H -1.261 0.051 0.715", "H -2.087 2.885 -2.515", "H -0.187 0.075 -0.962", "H 1.432 -2.106 -0.700", "H -0.831 2.355 0.219", "H 2.891 -0.634 0.896", "H -2.807 1.817 1.131", "H -1.705 -1.754 -3.126", "H -0.477 -0.851 -2.919"], "the products' complex": ["N -2.118 -0.443 -0.157", "Si -1.863 -0.805 1.734", "F -3.001 -1.966 1.562", "F -1.799 -1.073 3.383", "N 1.711 0.798 2.353", "Si 0.856 2.343 2.820", "F -2.365 0.733 1.982", "O 2.049 0.381 -2.636", "P 1.493 0.376 -1.154", "O 2.499 1.055 -0.274", "O 0.122 1.235 -1.201", "O 1.035 -1.005 -0.748", "O 0.453 -0.866 -4.315", "O -0.265 -1.124 1.547", "O -0.788 -2.238 -2.281", "H -1.508 0.317 -0.494", "H -3.083 -0.161 -0.353", "H 2.445 0.516 3.015", "H 1.918 3.348 3.011", "H 0.114 2.051 4.060", "H -0.026 2.652 1.682", "H 1.043 0.001 2.266", "H 0.244 2.187 -1.351", "H 2.150 0.891 1.393", "H 1.446 -0.075 -3.309", "H -0.093 -1.411 -3.694", "H -0.173 -0.262 -4.744", "H -0.066 -1.889 -1.696", "H -1.918 -1.250 -0.766", "H 0.172 -1.115 0.647", "H -0.682 -3.201 -2.282"], "saddle 5": ["N 0.986 -1.593 -0.591", "Si 2.249 -0.733 0.340", "F 2.799 -1.833 1.352", "F 3.415 -0.537 -0.737", "N 1.850 0.749 0.977", "Si 2.463 2.362 0.689", "F 0.130 -0.998 2.301", "O -2.256 2.042 -2.393", "P -1.107 1.422 -1.459", "O -0.984 -0.060 -1.687", "O 0.266 2.043 -2.008", "O -1.411 1.906 -0.073", "O -1.894 0.051 1.659", "O -2.647 -1.658 -0.224", "O -0.636 -3.217 1.013", "H 1.395 -2.130 -1.369", "H 0.434 -2.284 -0.014", "H 1.150 0.660 1.723", "H 1.332 3.315 0.676", "H 3.170 2.363 -0.609", "H 3.407 2.765 1.760", "H -2.329 -0.621 1.056", "H -2.189 1.790 -3.330", "H 0.262 -0.945 -1.023", "H 0.337 3.007 -1.906", "H -0.933 -0.419 1.981", "H -1.679 0.826 1.035", "H -3.555 -1.728 -0.557", "H -2.141 -1.124 -0.887", "H -1.459 -2.877 0.605", "H -0.423 -2.546 1.701"], "intermediate 6": ["N -0.832 2.039 0.698", "Si -0.657 0.842 2.207", "F -0.439 -0.107 3.574", "F -1.753 1.772 2.980", "N -1.068 -0.527 1.236", "Si -1.513 -2.099 1.883", "F 0.899 1.371 2.312", "O 3.103 0.355 -1.214", "P 1.643 -0.182 -1.360", "O 1.785 -1.169 -2.562", "O 0.598 0.869 -1.540", "O 1.364 -1.050 -0.067", "O -1.876 -0.333 -1.753", "O -0.486 -2.242 -3.155", "O 3.303 1.916 0.844", "H -1.798 2.104 0.357", "H -0.253 1.739 -0.109", "H 0.494 -0.871 0.394", "H -0.332 -2.782 2.457", "H -2.578 -2.017 2.910", "H -2.016 -2.886 0.731", "H -2.561 0.187 -2.199", "H 3.221 0.990 -0.424", "H -1.509 -0.345 0.327", "H -1.070 0.234 -1.751", "H -1.119 -1.613 -2.725", "H -0.547 2.994 0.938", "H -0.690 -2.209 -4.103", "H 0.904 -1.615 -2.843", "H 3.300 2.855 0.600", "H 2.483 1.784 1.357"], "saddle 6": ["N -0.246 3.336 -1.269", "Si -1.788 2.531 -0.656", "F -1.612 3.377 0.780", "F -3.184 3.282 -0.996", "N -1.782 0.978 0.224", "Si -2.613 -0.468 -0.443", "F -1.826 1.690 -2.116", "O 1.808 1.525 -1.220", "P 1.691 0.249 -0.453", "O 3.053 -0.043 0.284", "O 1.421 -0.932 -1.468", "O 0.578 0.235 0.621", "O 0.376 -2.113 2.027", "O 0.491 -3.173 -0.492", "O 3.112 -2.098 1.889", "H -0.329 3.625 -2.251", "H 0.032 4.157 -0.722", "H -2.046 1.132 1.205", "H -1.745 -1.080 -1.464", "H -3.926 -0.088 -1.005", "H -2.791 -1.384 0.705", "H 0.569 2.656 -1.245", "H 2.153 -2.241 2.072", "H -0.561 0.620 0.383", "H 1.087 -1.807 -1.078", "H -0.260 -2.159 2.756", "H 1.151 -3.883 -0.515", "H 0.369 -2.962 0.464", "H 3.409 -2.902 1.436", "H 0.329 -1.199 1.660", "H 3.082 -0.860 0.887"]}, "run_times": ["search by a learned potential (OrbMol-v2) plus a model of solvation (31 atoms): 831 s on 32 vCPUs (Intel Xeon).", "convergence of saddles, with the descents to their ends, by B3LYP-D4 in C-PCM water, in PySCF, 15 runs (31 atoms): 262 to 1,862 s each on 16 vCPUs (AMD EPYC, Intel Xeon).", "relaxation of the lowest candidates by B3LYP-D4 in C-PCM water, in PySCF, 10 runs (31 atoms): 164 to 1,150 s each on 16 vCPUs (AMD EPYC, Intel Xeon).", "vibrations by B3LYP-D4 in C-PCM water, in PySCF, 17 runs (31 atoms): 802 to 1,540 s each on 32 vCPUs (AMD EPYC, Intel Xeon).", "def2-TZVPD single points in PySCF, in four functionals in SMD water, and in ωB97M-V also in C-PCM and a vacuum, 23 runs (31 atoms): 794 to 1,226 s each on 8 vCPUs (AMD EPYC, Intel Xeon).", "search by a learned potential (OrbMol-v2) plus a model of solvation, 2 runs (12 to 19 atoms): 94 to 689 s each on 16 vCPUs (AMD EPYC, Intel Xeon).", "relaxation of the lowest candidates by B3LYP-D4 in C-PCM water, in PySCF, 4 runs (2 to 12 atoms): 12 to 123 s each on 4 vCPUs (AMD EPYC).", "vibrations by B3LYP-D4 in C-PCM water, in PySCF, 4 runs (2 to 12 atoms): 7 to 238 s each on 4 vCPUs (AMD EPYC).", "relaxation of the lowest candidates by B3LYP-D4 in C-PCM water, in PySCF (19 atoms): 320 s on 8 vCPUs (AMD EPYC).", "vibrations by B3LYP-D4 in C-PCM water, in PySCF (19 atoms): 299 s on 16 vCPUs (AMD EPYC).", "search by a learned potential (OrbMol-v2) plus a model of solvation, 3 runs (2 to 7 atoms): 11 to 131 s each on 4 vCPUs (AMD EPYC).", "def2-TZVPD single points in PySCF, in four functionals in SMD water, and in ωB97M-V also in C-PCM and a vacuum, 5 runs (2 to 19 atoms): 11 to 360 s each on 4 vCPUs (AMD EPYC)."]}